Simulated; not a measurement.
{"formula": "Cu2ZnSiSe2S2", "space_group": "C2", "property": "surface energy and band edges", "of": {"face": "(0 0 1)", "terminations": ["half a plane of Zn, with Se at 0.66 Å beneath it as cut", "half a plane of Zn, with Se at 0.66 Å beneath it as cut"]}, "method": {"name": "r²SCAN on a slab, with HSE06 for the band edges that are marked so", "program": "dft", "known_error": "In our tests on ten faces, ionisation energies were on average 0.4 eV off in HSE06 and 0.8 in r²SCAN, and up to 1.1 and 1.7 too low (MgO), and seven faces' affinities 0.3 and 0.4 eV off on average, and up to 0.9 and 1.2; the surface energy is untested."}, "notes": ["The cut leaves half of one plane on each side, and a face that ends in a whole plane can have very different values.", "The cut breaks 6.2 Cu–Se (2.42 Å), 3.1 Zn–S (2.37 Å) and 3.1 Zn–Se (2.47 Å) bonds per nm², for the two new faces together.", "The slab's two sides end in the same planes, but their atoms may lie differently, so its energy and stress are their means, and any pair of numbers has one for each.", "The slab is bare and stoichiometric. A learned potential (PET-OMat) chose its cut and starting positions, from which r²SCAN relaxed it, with its middle held. A reconstruction may have been missed.", "The remaining notes are on the crystal's structure and ground state.", "r²SCAN puts Cu's and Ag's filled d levels too high, so such a compound's gap is typically 0.6 to 1.1 eV too narrow, and can close."], "caution": "Some of these results are doubtful; see the notes after them.", "structure": {"cell": {"a": 12.006, "b": 5.363, "c": 5.373, "beta": 116.04}, "sites": [["Cu", "4c", 0.2502, 0, 0.2811], ["Zn", "2a", 0, 0.4911, 0], ["Si", "2b", 0, 0.0148, 0.5], ["Se", "4c", 0.1277, 0.7682, 0.8631], ["S", "4c", 0.1204, 0.2381, 0.3859]], "relaxed_in": "r²SCAN", "starting_structure": "a calculated one from the Open Quantum Materials Database", "slab": {"atoms": 80, "thickness_A": 24.1, "surface_cell": {"a": 6.57, "b": 10.04, "gamma": 77.3}}}, "values": {"mean_surface_energy_J_per_m2": 0.53, "ionisation_energy_eV": [5.15, 5.05], "electron_affinity_eV": [3.91, 3.81], "ionisation_energy_hse06_eV": [5.77, 5.65], "electron_affinity_hse06_eV": [3.7, 3.59], "mean_tensile_surface_stress_averaged_over_directions_N_per_m": 0.0, "outer_atoms_move_out_from_slab_middle_A": [{"Zn": -1.49}, {"Zn": -1.32}]}, "ground_state": {"method": "r²SCAN", "program": "dft", "energy_above_hull_meV_per_atom": 10, "magnetic_order": "none"}, "notes_on_the_results": {"notes": ["Relaxing moves Zn atoms by up to 1.6 Å, so the values are of a face that has rearranged, and may no longer end as it was cut.", "Another cut of this face gives 0.6 J/m²."]}, "run_times": {"this_property": ["The learned potential PET-OMat, first guess at the structure, which DFT may not use (8 atoms): 8 s on 4 vCPUs (Intel Xeon).", "The learned potential PET-OMat, screening and relaxations of candidate slabs, 3 runs (at most 128 atoms): from 81 s (1 face) to 2.9 min (15 faces) on 16 vCPUs, summing to 6.0 min.", "r²SCAN relaxation in a fixed cell (24 atoms, 9 k-points, cell with vacuum, 4 steps): 24 s on 4 vCPUs (AMD EPYC 9R45).", "r²SCAN single point, 2 runs: 31 s (8 atoms, 80 k-points) and 62 s (24 atoms, 16 k-points, cell with vacuum) on 4 vCPUs (Intel Xeon).", "r²SCAN relaxation in a fixed cell, 9 runs (cell with vacuum): from 20 s (32 atoms, 9 k-points, 4 steps) to 3.1 min (80 atoms, 12 k-points, 7 steps) on 16 vCPUs (AMD EPYC), summing to 11 min.", "r²SCAN single point, 21 runs: from 14 s (32 atoms, 16 k-points, cell with vacuum) to 9.1 min (80 atoms, 54 k-points, cell with vacuum) on 16 vCPUs (AMD EPYC), summing to 41 min.", "r²SCAN single point, 7 runs: from 11 s (16 atoms, 40 k-points) to 60 s (16 atoms, 105 k-points) on 4 vCPUs (AMD EPYC), summing to 3.3 min.", "r²SCAN single point with band energies, 5 runs (cell with vacuum): from 44 s (32 atoms, 16 k-points, bands at 28 k-points) to 3.6 min (80 atoms, 8 k-points, bands at 18 k-points) on 16 vCPUs (AMD EPYC), summing to 14 min.", "r²SCAN single point with band energies, 2 runs (8 atoms, bands at 1 k-point): 10 s (48 k-points) and 16 s (5×5×5 k-mesh) on 4 vCPUs (AMD EPYC).", "HSE06 single point with band energies (8 atoms, 5×5×5 k-mesh, bands at 2 k-points): 45 s on 16 vCPUs (Intel Xeon).", "HSE06 single point, 5 runs (cell with vacuum): from 42 s (24 atoms, 9 k-points) to 2.8 min (48 atoms, 6 k-points) on 16 vCPUs (AMD EPYC), summing to 7.2 min.", "Together these used 22 vCPU-hours.", "These runs were for 5 cuts of its faces together."]}}